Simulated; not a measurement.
{"material": "Fm-3m SrF₂(111) on graphene", "what": "A dielectric film's permittivity, and the inverse capacitance of its ideal interface, calculated in r²SCAN+rVV10", "check_against_measurements": "The interface capacitance from this method failed its check against measurements, so it is only an ideal, abrupt interface's and shouldn't be taken for a real device's. On six measured capacitors it did worse than guessing, being about 60 m²/F too low for two of amorphous Al₂O₃, for which sapphire stood in, and from 7 too low to 9 too high for the others. The permittivities were far better than guessing, but also missed the bars that were set beforehand: the static one through a few crystals with soft modes, and the electronic one narrowly.", "cell": {"method": "Both lattices are from r²SCAN+rVV10 in VASP, and the channel is strained to fit the film. This is the pair's smallest fit, whose faces needn't be those that would grow. The learned potential PET-MAD, with D3's dispersion, relaxed 32 placings and chose the endings and how the two lie, on a thicker channel that was then cut to one layer. r²SCAN+rVV10 in our DFT code then relaxed the stack to 0.01 eV/Å, within any symmetry that it nearly had, and with the channel's furthest plane of atoms held where that potential left it. The DFT runs have no spin. It wasn't searched for unstable modes, and nothing tests whether the two would react.", "film": {"bulk_lattice_lengths_A": [5.774, 5.774, 5.774], "atoms": 147, "thickness_between_outer_atoms_A": 21.5, "plane_at_the_interface_before_relaxing": "7 F"}, "channel": {"bulk_lattice_lengths_A": [2.456, 2.456, 6.64], "atoms": 38, "thickness_between_outer_atoms_A": 0.0, "plane_at_the_interface_before_relaxing": "38 C", "strain_in_the_plane": "+0.9% and +0.9%"}, "shortest_distance_across": "2.90 Å, from the channel's C to the film's F"}, "warnings": ["The film meets the channel with a bare cut of its crystal, whose atoms lack neighbours. A real, passivated face may lie further off, and each Å of vacuum adds 11.3 m²/F."], "definitions": "The permittivity is along the film's normal. For a film of thickness t, 1/C per area is t/(ε ε₀) plus this one interface's inverse capacitance, and a capacitor's other interface adds its own. t counts from where the film would begin if all its atoms had the density of its middle, and each Å by which that plane is moved into the film adds 11.29/ε m²/F. A negative value only means that the film acts thinner than t. The added oxide thickness is the same quantity in Å of SiO₂. The channel's quantum capacitance is left out, and is a further term in series, which can be far larger. Here t counts from 1.99 Å above the channel's highest atom. Our DFT code's own output counts t from the input's dielectric_boundary, midway between the two sides, so it prints another value.", "with_relaxed_ions": {"method": "r²SCAN+rVV10, on 3×3 k-points with 0.026 eV of Fermi–Dirac smearing. A charged sheet over the film draws in 3×10¹² electrons per cm², and the values come from a straight line through the potential's change in the film. The ions relax in its field, at 0 K, with the film free along its normal and in shear but clamped in its plane. Constant forces cancel those that the first relaxation left.", "program": "Our DFT code (PAW, 500 eV)", "known_error": "The permittivity was a median of 4% from measurements at room temperature, on 39 crystals, but four of the five measured above 30 came out 18 to 110% too high. The inverse capacitance failed its check, and in trials on about 40 stacks a thicker film, a tighter relaxation or an electrode's finer k-mesh moved it by up to 0.8 m²/F, but for one that then fell into another structure.", "errors_from_the_lines_bend_and_any_leak_alone": {"permittivity": 0.009, "inverse_capacitance_m2_per_F": 0.03}, "static_permittivity": 6.4, "inverse_interface_capacitance_m2_per_F": 6.2, "added_oxide_thickness_A": 2.1}, "with_frozen_ions": {"method": "r²SCAN+rVV10, on 3×3 k-points with 0.026 eV of Fermi–Dirac smearing. A charged sheet over the film draws in 3×10¹² electrons per cm², and the values come from a straight line through the potential's change in the film. The ions are frozen.", "program": "Our DFT code (PAW, 500 eV)", "known_error": "The permittivity was 5% too high on average, against 36 measured crystals. This inverse capacitance wasn't compared with measurements. A k-mesh twice as fine moved it by up to 0.3 m²/F on ten electrodes. VASP repeated it within 0.5 on five of the six stacks that had a value in both codes.", "errors_from_the_lines_bend_and_any_leak_alone": {"permittivity": 0.0006, "inverse_capacitance_m2_per_F": 0.02}, "electronic_permittivity": 2.18, "inverse_interface_capacitance_m2_per_F": 9.7, "added_oxide_thickness_A": 3.4}, "bulk_crystal": {"method": "The dielectric response of the film's bulk crystal in r²SCAN+rVV10, along the film's normal, at 0 K and in a fixed cell", "program": "our DFT code", "known_error": "Against measurements, the electronic value was 5% too high on average (41 crystals). The static one was a median of 5% off (43), but up to 60% too high where a mode is soft, and over three times too high in rutile.", "pressure_at_this_lattice_GPa": -0.4, "static_permittivity": 6.49, "electronic_permittivity": 2.18}, "structure": {"about": "As relaxed above. The first 147 atoms are the film's.", "cell_in_the_plane_A": [[-2.041, 10.607], [-8.165, -7.072]], "symbols": "F Sr F F Sr F F Sr F F Sr F F Sr F F Sr F F Sr F F Sr F F Sr F F Sr F F Sr F F Sr F F Sr F F Sr F F Sr F F Sr F F Sr F F Sr F F Sr F F Sr F F Sr F F Sr F F Sr F F Sr F F Sr F F Sr F F Sr F F Sr F F Sr F F Sr F F Sr F F Sr F F Sr F F Sr F F Sr F F Sr F F Sr F F Sr F F Sr F F Sr F F Sr F F Sr F F Sr F F Sr F F Sr F F Sr F F Sr F F Sr F F Sr F C C C C C C C C C C C C C C C C C C C C C C C C C C C C C C C C C C C C C C", "positions_A": "-6.10 -1.17 30.41; -6.10 -3.52 29.60; -4.06 -2.35 28.76; -6.10 -3.52 27.13; -4.06 -2.35 26.29; -6.10 -1.17 25.46; -4.06 -2.35 23.79; -6.10 -1.17 22.97; -6.10 -3.52 22.14; -6.10 -1.17 20.47; -6.10 -3.52 19.64; -4.06 -2.35 18.81; -6.10 -3.52 17.15; -4.06 -2.35 16.32; -6.10 -1.17 15.49; -4.06 -2.35 13.82; -6.10 -1.17 13.00; -6.10 -3.52 12.16; -6.10 -1.17 10.52; -6.10 -3.53 9.69; -4.06 -2.35 8.91; -8.15 2.37 30.41; -8.15 0.01 29.60; -6.10 1.19 28.76; -8.15 0.01 27.13; -6.10 1.19 26.29; -8.15 2.37 25.46; -6.10 1.19 23.79; -8.15 2.37 22.97; -8.15 0.01 22.14; -8.15 2.37 20.47; -8.15 0.01 19.64; -6.10 1.19 18.81; -8.15 0.01 17.15; -6.10 1.19 16.32; -8.15 2.37 15.49; -6.10 1.19 13.82; -8.15 2.37 12.99; -8.15 0.01 12.15; -8.15 2.37 10.52; -8.14 0.01 9.68; -6.11 1.19 8.91; -4.06 2.37 30.41; -4.06 0.01 29.60; -2.02 1.19 28.76; -4.06 0.01 27.13; -2.02 1.19 26.29; -4.06 2.37 25.46; -2.02 1.19 23.79; -4.06 2.37 22.97; -4.06 0.01 22.14; -4.06 2.37 20.47; -4.06 0.01 19.64; -2.02 1.19 18.81; -4.06 0.01 17.15; -2.02 1.19 16.32; -4.06 2.37 15.49; -2.02 1.19 13.82; -4.06 2.37 12.99; -4.06 0.01 12.16; -4.06 2.37 10.52; -4.06 0.01 9.69; -2.02 1.19 8.91; -6.10 5.90 30.41; -6.10 3.55 29.60; -4.06 4.73 28.76; -6.10 3.55 27.13; -4.06 4.73 26.29; -6.10 5.90 25.46; -4.06 4.73 23.79; -6.10 5.90 22.97; -6.10 3.55 22.14; -6.10 5.90 20.47; -6.10 3.55 19.64; -4.06 4.73 18.81; -6.10 3.55 17.15; -4.06 4.73 16.32; -6.10 5.90 15.49; -4.06 4.73 13.82; -6.10 5.90 13.00; -6.10 3.55 12.15; -6.10 5.90 10.52; -6.10 3.55 9.68; -4.06 4.73 8.91; -8.15 -4.70 30.41; -10.19 3.55 29.60; -8.15 4.73 28.76; -8.15 -7.06 27.13; -8.15 4.73 26.29; -8.15 -4.70 25.46; -8.15 4.73 23.79; -8.15 -4.70 22.97; 0.02 0.01 22.14; -8.15 -4.70 20.47; 0.02 0.01 19.64; -8.15 4.73 18.81; 0.02 0.01 17.15; -8.15 4.73 16.32; -8.15 -4.70 15.49; -8.15 4.73 13.82; -8.15 -4.70 12.99; -2.02 10.62 12.15; -8.14 -4.70 10.52; -2.02 10.62 9.68; -8.14 4.73 8.91; -2.02 5.90 30.41; -2.02 3.55 29.60; -8.15 -2.35 28.76; -2.02 3.55 27.13; -8.15 -2.35 26.29; -2.02 5.90 25.46; -8.15 -2.35 23.79; -2.02 5.90 22.97; -2.02 3.55 22.14; -2.02 5.90 20.47; -2.02 3.55 19.64; -8.15 -2.35 18.81; -2.02 3.55 17.15; -8.15 -2.35 16.32; -2.02 5.90 15.49; -8.15 -2.35 13.82; -2.02 5.90 12.99; -2.02 3.55 12.16; -2.02 5.91 10.52; -2.02 3.55 9.69; -8.15 -2.35 8.91; -2.02 -1.17 30.41; -4.06 7.08 29.60; -2.02 8.26 28.76; -4.06 7.08 27.13; -2.02 8.26 26.29; -2.02 -1.17 25.46; -2.02 8.26 23.79; -2.02 -1.17 22.97; -4.06 7.08 22.14; -2.02 -1.17 20.47; -4.06 7.08 19.64; -2.02 8.26 18.81; -4.06 7.08 17.15; -2.02 8.26 16.32; -2.02 -1.17 15.49; -2.02 8.26 13.82; -2.02 -1.17 13.00; -4.06 7.08 12.16; -2.02 -1.17 10.52; -4.06 7.08 9.69; -2.02 8.26 8.91; -8.36 -5.20 6.01; -1.16 0.82 6.01; -4.38 2.80 6.01; -5.35 1.75 6.01; -2.56 1.13 6.00; -3.52 0.07 6.01; -0.73 -0.54 6.02; -3.74 9.01 6.02; -8.57 3.74 6.01; -9.54 2.68 6.01; -6.75 2.05 6.01; -7.72 1.00 6.01; -4.92 0.38 6.01; -5.89 -0.67 6.02; -3.09 -1.29 6.01; -4.06 -2.35 6.01; -3.31 7.64 6.01; -4.28 6.59 6.01; -1.48 5.97 6.01; -2.45 4.91 6.01; -9.12 1.32 6.01; -1.91 7.33 6.01; -7.29 -0.36 6.02; -8.25 -1.42 6.01; -5.46 -2.03 6.01; -6.43 -3.09 6.01; -5.68 6.90 6.01; -6.64 5.84 6.02; -3.85 5.22 6.00; -4.81 4.17 6.01; -2.02 3.55 6.01; -2.99 2.49 6.01; -7.82 -2.78 6.00; -8.79 -3.83 6.01; -6.00 -4.45 6.01; -6.97 -5.51 6.01; -6.21 4.48 6.02; -7.18 3.42 6.01"}, "run_times": ["structure search with the learned potential PET-MAD and D3 (299 atoms): 1,128 s on 16 vCPUs (AMD EPYC).", "r²SCAN+rVV10 relaxation of the stack in our DFT code (185 atoms): 246 s on 16 vCPUs (AMD EPYC).", "r²SCAN+rVV10 gating of the stack with frozen ions in our DFT code (185 atoms): 780 s on 16 vCPUs (Intel Xeon).", "r²SCAN+rVV10 gating of the stack with relaxed ions in our DFT code (185 atoms): 840 s on 32 vCPUs (AMD EPYC).", "r²SCAN+rVV10 dielectric response of the bulk crystal in our DFT code (3 atoms): 11 s on 16 vCPUs (AMD EPYC)."]}